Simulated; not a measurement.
{"formula": "SrWON2", "space_group": "P1", "property": "point defect", "of": {"defect": "Li on Sr's site", "site": ["Sr", "1a", 0.7432, 0.7678, 0.7451]}, "method": {"name": "r²SCAN supercell at one k-point, searched from several starting structures in PBEsol, corrected for its size, and set against HSE06's band edges", "program": "VASP 6.6.1, with our DFT code for the band edges and the permittivity, and pydefect 0.10.1 for the correction", "known_error": "Twenty-four acceptors' levels were 0.26 eV from measured ones on average, and mostly too deep; formation energies were 0.5 eV off for Schottky and Frenkel pairs, nearly all in halides, and a like calculation of neutral oxygen vacancies was 0.8 eV off."}, "notes": ["Only the nearest neighbours are listed, so longer bonds may be left out."], "caution": "Some of these results are doubtful; see the notes after them.", "values": {"host_band_gap_eV": 1.41, "stable_charges": [0, -1], "transition_levels": [{"charges": "0/-1", "above_valence_band_eV": 0.01, "below_conduction_band_eV": 1.4, "kind": "shallow acceptor"}], "formation_energy_with_fermi_level_at_valence_band_top_eV": {"0": 3.6, "-1": 3.6}, "formation_energy_with_fermi_level_in_mid_gap_eV": 2.9, "growth_for_these_energies": {"chemical_potentials_from_elements_at_0_K_eV": {"Li": -1.79, "Sr": -2.44}, "in_equilibrium_with": ["solid W₂N₃ from the Materials Project", "solid Sr₃W₂N₆ (structure by analogy)", "solid Sr₂W₂O₃N₃ from our own calculations", "solid Li₅W₇N₁₂ from our own calculations"]}}, "structure": {"cell": {"a": 5.613, "b": 5.664, "c": 9.802, "alpha": 74.53, "beta": 73.71, "gamma": 60.72}, "sites": [["Sr", "1a", 0, 0, 0], ["Sr", "1a", 0.2345, 0.2729, 0.2445], ["Sr", "1a", 0.4874, 0.5349, 0.4836], ["Sr", "1a", 0.7432, 0.7678, 0.7451], ["W", "1a", 0.1028, 0.1576, 0.6115], ["W", "1a", 0.386, 0.3946, 0.8575], ["W", "1a", 0.6352, 0.6164, 0.1075], ["W", "1a", 0.8409, 0.9211, 0.3731], ["O", "1a", 0.2469, 0.7507, 0.2658], ["O", "1a", 0.2693, 0.1867, 0.7797], ["O", "1a", 0.4949, 0.0039, 0.036], ["O", "1a", 0.773, 0.7159, 0.2675], ["N", "1a", 0.0091, 0.5044, 0.5214], ["N", "1a", 0.2609, 0.7146, 0.7431], ["N", "1a", 0.4762, 0.5272, 0.0013], ["N", "1a", 0.5114, 1.0057, 0.5053], ["N", "1a", 0.7396, 0.2472, 0.2466], ["N", "1a", 0.7596, 0.2258, 0.7665], ["N", "1a", 0.9836, 0.507, 1.0007], ["N", "1a", 0.9972, 0.029, 0.4967]], "relaxed_in": "r²SCAN", "starting_structure": "a calculated one from the Open Quantum Materials Database"}, "ground_state": {"method": "r²SCAN", "program": "our DFT code", "energy_above_hull_meV_per_atom": 0, "magnetic_order": "none"}, "notes_on_the_results": {"notes": ["Charges from +1 to −1 were calculated, in a supercell of 60 atoms whose images lie 9.7 Å apart. There, at one mean-value k-point, away from Γ, VASP relaxed twelve defect structures with PBEsol, and then, with r²SCAN, the best at each charge that the defect held. A relaxation stops, often at its first step in the second functional, once it is predicted to gain under 4 meV more in the first or 8 meV in the second, and that gain is counted. One that runs out of steps may have up to 50 meV left. The size correction (after Kumagai and Oba) uses a static permittivity of 26 to 74 by axis. Of three sites it is on the one that is lowest at a charge of −1, by 0.00 and 0.11 eV in PBEsol. Its other charges were started only there, and on another site its levels may differ. Of the four sites that Sr has, only three were calculated.", "Aligned by the mean electrostatic potential, HSE06's valence-band top lies 0.45 eV below r²SCAN's, and its conduction-band bottom 0.13 eV above r²SCAN's, whose gap is 0.82 eV with the supercell's settings. These values leave out spin–orbit coupling, which narrows the ground state's gap by 0.02 eV. Unless it is said below, a deep level stays put while those edges move, so its depth changes by that edge's shift.", "The level (0/−1) is shallow: no deeper state of its hole was found by a search that began in PBEsol, and a hydrogen-like model with a calculated band mass of 0.96 free-electron masses binds it by under 0.01 eV.", "At a charge of −1, it has 1 O at 2.01 Å and 4 N at 2.17 to 2.84 Å, where Sr had 1 O at 2.56 Å and 9 N at 2.64 to 2.98 Å (of which 5 N are now 2.85 to 3.55 Å away), and lies 0.7 Å off the site.", "By these energies the crystal can't form from N₂ and O₂ at 1000 K and 1 bar (−1.03 eV for N and −1.10 eV for O), so the growth that needs the least of those gases is taken, whether or not it is the best.", "With the Fermi level at the valence-band top, the formation energy is 5.58 eV at a charge of +1. By these runs that charge is never stable, and in a larger cell the defect may not keep it.", "The remaining notes are on the crystal's structure and ground state.", "At its size, the gap in r²SCAN is typically 20 to 40% too narrow, by our tests, and can be under half the real one."]}, "run_times": {"this_property": ["Our DFT code, r²SCAN single point (20 atoms, 32 k-points): 16 s on 4 vCPUs (AMD EPYC).", "Our DFT code, HSE06 single point with band energies (20 atoms, 75 k-points, bands at 1 k-point): 3.2 min on 32 vCPUs (AMD EPYC).", "Our DFT code, r²SCAN single point with band energies (20 atoms, 75 k-points, bands at 4 k-points): 12 s on 16 vCPUs (AMD EPYC).", "Our DFT code, r²SCAN DFPT Γ-point phonons, permittivity and Born charges with their ground state (20 atoms, 108 k-points, further k-points of its own for the field's response): 4.7 min on 16 vCPUs (AMD EPYC).", "pydefect, finite-size charge corrections, 13 runs: 2 s each on 4 vCPUs (Intel Xeon), summing to 26 s.", "Its runs, timed or not, include those on the perfect crystal, and any on an element, but not those behind its hull of competing phases."]}}